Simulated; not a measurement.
{"formula": "LaRhCuSi2", "space_group": "I-4m2", "property": "relaxed structure and formation energy", "method": {"name": "r²SCAN", "program": "dft", "known_error": "On alloys and other crystals with few anions or none in our tests, it missed measured formation enthalpies by 0.05 eV per atom and volumes by 1.5% on average. Its competing phases and elements may have used any of our builds. Put on one zero, their energies agreed within 0.13 meV per atom in nine of ten, but about one magnetic run in fifty ended in another state."}, "notes": ["A learned potential took the relaxation's first steps, and DFT finished it. No distortion of lower symmetry was looked for, except any that an order of spins or orbitals brings, so the crystal may be unstable against one.", "The hull is built from a list of measured and predicted phases of these elements, in the same method. Most of those were relaxed by a learned potential and then loosely by DFT, which in a few left the potential's cell as it was.", "In our tests the cohesive energies of 22 transition metals missed by 0.4 eV per atom on average, and a compound carries its elements' errors in proportion.", "The states at the Fermi level are averaged over about 0.1 eV.", "The formation energy is relative to double hcp La, fcc Rh, fcc Cu and diamond Si.", "Our list of phases has no other structure of this formula, so none was compared."], "values": {"formation_energy_eV_per_atom": -0.796, "energy_above_hull_meV_per_atom": 76, "cohesive_energy_eV_per_atom": 5.32, "band_gap_eV": 0.0, "states_at_fermi_level_per_eV_per_atom": 0.65, "unenhanced_sommerfeld_coefficient_mJ_per_K2_per_mol_of_atoms": 1.53, "density_g_per_cm3": 6.91, "volume_Å3_per_atom": 17.38, "magnetic_order": "none", "dimensions_of_bonding": 3, "is_polar": false, "nearest_neighbours_Å": {"Cu–Si": 2.43, "Rh–Si": 2.43, "La–Si": 3.21}, "neighbours": {"La": "8 Si at 3.21 Å, 4 Rh at 3.25 Å and 4 Cu at 3.25 Å [2 more Si at 3.72 Å]", "Rh": "4 Si at 2.43 Å, 4 Cu at 2.96 Å and 4 La at 3.25 Å", "Cu": "4 Si at 2.43 Å, 4 Rh at 2.96 Å and 4 La at 3.25 Å", "Si": "2 Rh at 2.43 Å, 2 Cu at 2.43 Å, 1 Si at 2.50 Å and 4 La at 3.21 Å [1 more La at 3.72 Å]"}, "lowest_mixture_of_other_formulas": [{"formula": "LaCu2Si2", "space_group": "I4/mmm", "share_of_atoms": 0.5, "formation_energy_eV_per_atom": -0.615, "structure_is_from": "the Materials Project"}, {"formula": "LaRh2Si2", "space_group": "I4/mmm", "share_of_atoms": 0.5, "formation_energy_eV_per_atom": -1.129, "structure_is_from": "the Materials Project"}], "energy_above_that_mixture_meV_per_atom": 76}, "structure": {"cell": {"a": 4.182, "c": 9.938}, "sites": [["La", "2a", 0, 0, 0], ["Rh", "2c", 0, 0.5, 0.25], ["Cu", "2d", 0, 0.5, 0.75], ["Si", "4e", 0, 0, 0.3741]], "relaxed_in": "r²SCAN", "before_relaxation": {"source": "a calculated one from the Alexandria database", "space_group": "I-4m2", "cell": {"a": 4.188, "c": 10.01}, "sites": [["La", "2a", 0, 0, 0], ["Rh", "2c", 0, 0.5, 0.25], ["Cu", "2d", 0, 0.5, 0.75], ["Si", "4e", 0, 0, 0.3761]]}}, "notes_on_the_results": {"notes": ["No lower state came from starting with parallel or opposed spins."]}, "run_times": {"relaxation_and_ground_state": ["The learned potential PET-MAD, first guess at the structure, which DFT may not use (5 atoms): 11 s on 4 vCPUs (AMD EPYC).", "r²SCAN single point, 11 runs: from 6 s (5 atoms, 400 k-points, light settings) to 49 s (10 atoms, 216 k-points, spin-polarised, light settings) on 4 vCPUs (AMD EPYC), summing to 2.7 min.", "r²SCAN single point (10 atoms, 256 k-points, spin-polarised, light settings): 14 s on 16 vCPUs (AMD EPYC).", "r²SCAN relaxation (5 atoms, 512 k-points, 6 steps): 16 s on 4 vCPUs (AMD EPYC).", "r²SCAN single point with band energies (5 atoms, 512 k-points, bands at 210 k-points): 20 s on 4 vCPUs (AMD EPYC).", "Together these used 18 vCPU-minutes."]}}